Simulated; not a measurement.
{"formula": "HgNp(SO4)2", "space_group": "P-3m1", "property": "refractive index and optical absorption", "method": {"name": "r²SCAN+rVV10 by independent particles, moved to HSE06's gap, without excitons, local fields, phonons or spin–orbit coupling", "program": "dft", "known_error": "We have no test on magnets, and in our tests on 54 other crystals with direct gaps over 1.2 eV, it missed the refractive index measured below the gap by 3% on average."}, "notes": ["Spin–orbit coupling, which is left out, splits a partly filled f shell, and may change the gap and this spectrum markedly.", "The onsets share the error of HSE06's gap. We have no test on such magnets, and in our tests on four magnetic dioxides of actinides HSE06 missed the measured gap by 0.3 eV on average.", "The remaining notes are on the crystal's structure and ground state.", "A partly filled 5f shell has several states in r²SCAN, and a calculation can end in one that is up to 0.1 eV per atom above the lowest, with another gap and another ranking of the magnetic orders.", "The ground state's moments on neptunium are the spins alone, without the orbital moments that spin–orbit coupling brings. The real moments on neptunium, and their order, may be quite different, or they may vanish.", "r²SCAN puts the filled 5f levels of neptunium too high and the empty ones too low, so the real gap may be much wider than r²SCAN's, as it was by 1.5 to 2 eV in our tests of three dioxides.", "r²SCAN+rVV10 can choose the wrong magnetic order, or give one to a crystal that really has none."], "caution": "Some of these results are doubtful; see the notes after them.", "structure": {"cell": {"a": 5.755, "c": 7.158}, "sites": [["Hg", "1a", 0, 0, 0], ["Np", "1b", 0, 0, 0.5], ["S", "2d", "1/3", "2/3", 0.2643], ["O", "2d", "1/3", "2/3", 0.0655], ["O", "6i", 0.195, 0.805, 0.3453]], "relaxed_in": "r²SCAN+rVV10", "starting_structure": "a calculated one from the Alexandria database"}, "values": {"refractive_index_at_long_wavelengths": 1.9, "electronic_permittivity": 3.63, "refractive_index_at_589_nm": 2.1, "refractive_index_at_589_nm_by_polarisation": {"across c": 1.8, "along c": 2.7}, "birefringence_at_long_wavelengths": 0.236, "birefringence_at_589_nm": 0.922, "abbe_number": null, "onset_of_direct_absorption_at_1_per_μm_eV": 1.62, "onset_above_band_gap_eV": 0.04, "onset_of_direct_absorption_at_10_per_μm_eV": 2.19, "direct_absorption_at_589_nm_per_μm": 4.9, "efficiency_of_an_ideal_solar_cell_0.5_μm_thick_by_direct_absorption_percent": 27.9}, "ground_state": {"method": "r²SCAN+rVV10", "program": "dft", "energy_above_hull_meV_per_atom": 60, "magnetic_order": "antiferromagnetic"}, "notes_on_the_results": {"notes": ["Every transition is moved up by 0.84 eV, which makes the least direct gap 1.62 eV, as in HSE06. The band gap in HSE06 is 1.58 eV, and without phonons nothing is absorbed between the two.", "The transition across r²SCAN+rVV10's least direct gap is weak: its Kane energy 2|p|²/m is 0.01 eV, as a mean over polarisations (0.02 across c and 0.00 along c). No transition at that point up to 3.0 eV higher has a mean Kane energy of 1 eV.", "Some polarisation reaches 1 per μm at 1.62 eV, and at 1.70 eV all of them do, a spread of 0.09 eV. By axis, it is first reached at 1.62 eV across c and 1.66 eV along c.", "Up to 9 eV, the mean ε₂, smoothed by 0.1 eV, has 7 peaks, of which the lowest in energy and the most prominent are 2.3 at 2.3 eV, 1.8 at 5.3 eV, 3.4 at 6.7 eV and 3.5 at 8.1 eV.", "Light of 589 nm lies above the direct gap, so the index there is the real part of a complex one, which we haven't tested and which can change fast with the wavelength. The mean index doesn't rise from 656 nm to 486, where it is 2.12 and 1.49, so it has no Abbe number.", "The mean indices, the absorption, its onsets and the efficiency are from n and k averaged over the three principal polarisations, whose permittivities are the eigenvalues of the complex tensor. The electronic permittivity is the mean of those eigenvalues in the static limit, and so needn't be the mean index squared. At 589 nm the three polarisations have indices of 1.78, 1.83 and 2.70, and coefficients 4πk/λ of 1.4, 0.94 and 12 per μm. The calculated state has less symmetry than the space group, so the principal polarisations aren't those that the space group singles out, and this spectrum is that of one domain. A figure across c is from ε averaged over that plane. The onsets that are given for single polarisations are for linear ones, which needn't be these. Where the polarisations differ much, a real film or powder can be far from their mean, depending on its grains' size and orientation.", "Sunlight (AM1.5G) offers 26.2 mA/cm² above the band gap of 1.58 eV, of which a film 500 nm thick on a mirror, with no reflection at its front, absorbs 23.7. With only the radiative loss of a perfect absorber with that gap, a film's efficiency would be 27.9%. That is as uncertain as the absorption near the edge.", "The shift exceeds the gap that it corrects, so the strength of the absorption near the edge is uncertain. Where that absorption is strong, the index is uncertain too, even at long wavelengths. In a magnet one shift for all transitions is crude, and those within an ion's own shell, which colour many such crystals, are missing. Local fields, which are strong in a molecule or a molecular ion, would lower the index most along its bonds, and can halve the birefringence. With Np, spin–orbit coupling could lower the edge by anything from almost nothing to about 1.2 eV, and no value from this spectrum is corrected for that. If p, d or f levels of Hg and Np form a band edge, spin–orbit coupling mixes them, which can brighten a weak or forbidden transition, though not one that parity forbids, and can shrink the spread between polarisations. r²SCAN+rVV10 misplaces the f levels of Np, so the transitions from or to them are unreliable.", "The order of its spins splits polarisations that the given structure makes alike, so the spread of the onsets is unsure, and the birefringence may owe something to that order.", "The remaining notes are on the crystal's structure and ground state.", "The crystal's relaxation moved far from the starting structure.", "The crystal's strongest bonds, judged by their lengths, formed layers before its relaxation, and now form a three-dimensional network."]}, "run_times": {"this_property": ["HSE06 single point with band energies, 2 runs (24 atoms, 18 k-points, bands at 8 k-points, spin-polarised): 6.7 to 11 min each on 16 vCPUs (Intel Xeon).", "PBEsol+U single point, 2 runs (24 atoms, 8 k-points, spin-polarised): 27 to 39 s each on 4 vCPUs (Intel Xeon).", "PBEsol+U search for the lowest filling of the orbitals (24 atoms, 8 k-points, spin-polarised, light settings): 4.1 min on 4 vCPUs (Intel Xeon).", "r²SCAN+rVV10 single point with independent-particle optics, 2 runs (24 atoms, 96 k-points, spin-polarised): 2.0 min (1 k-point for the optics, 57 empty bands) and 16 min (107 empty bands, k·p interpolation between the k-points) on 16 vCPUs (Intel Xeon).", "Together these used 9.9 vCPU-hours."]}}